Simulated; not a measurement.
{"formula": "BaAl4S7", "space_group": "Pmn2_1", "property": "point defect", "of": {"defect": "K on Ba's site"}, "method": {"name": "HSE06 supercell at one k-point, with the atoms held where r²SCAN left them after a search in PBEsol, and corrected for its size", "program": "VASP 6.6.1, with our DFT code for the band gap and the permittivities, and pydefect 0.10.1 for the correction", "known_error": "Only two deep acceptors' levels were checked, which were 0.06 and 0.13 eV deeper than measured; it binds localised holes less deeply than our study in r²SCAN, by up to 2 eV in the widest gaps."}, "notes": ["Charges from +3 to −1 were calculated, in a supercell of 96 atoms whose images lie 12.5 Å apart. There, at one mean-value k-point, away from Γ, VASP relaxed 20 defect structures with PBEsol, and then, with r²SCAN, the best at each charge that the defect held. A relaxation stops, often at its first step in the second functional, once it is predicted to gain under 4 meV more in the first or 8 meV in the second, and that gain is counted. One that runs out of steps may have up to 50 meV left. The size correction (after Kumagai and Oba) uses a static permittivity of 11.4 to 14.5 by axis.", "This K has no valence electron left to give once the defect's charge is −1, so at +3 the further holes are on the host's atoms. Only the nearest neighbours are listed, so longer bonds may be left out.", "The remaining notes are on the crystal's structure and ground state.", "The gap in r²SCAN is typically 20 to 30% too narrow, by our tests."], "caution": "Some of these results are doubtful; see the notes after them.", "structure": {"cell": {"a": 14.908, "b": 6.253, "c": 5.924}, "sites": [["Ba", "2a", 0, 0.1566, 0], ["Al", "4b", 0.1194, 0.6711, 0.4009], ["Al", "4b", 0.2479, 0.1848, 0.4179], ["S", "2a", 0, 0.856, 0.5152], ["S", "4b", 0.1168, 0.3283, 0.5058], ["S", "4b", 0.1193, 0.6939, 0.0232], ["S", "4b", 0.2511, 0.1672, 0.0286]], "relaxed_in": "r²SCAN", "starting_structure": "a measured one from the Crystallography Open Database"}, "values": {"host_band_gap_eV": 4.15, "stable_charges": null, "transition_levels": [{"charges": "+3/-1", "above_valence_band_eV": null, "below_conduction_band_eV": null}]}, "ground_state": {"method": "r²SCAN", "program": "our DFT code", "energy_above_hull_meV_per_atom": 0, "magnetic_order": "none"}, "notes_on_the_results": {"notes": ["VASP then ran HSE06 on five of the defect's structures and on the perfect cell, with the atoms held. Those are the states that were stable in r²SCAN or might become so, and the hybrid hasn't tested any other charge. The valence-band top is the perfect cell's highest level, moved by r²SCAN's step from its k-point to the true top, and the gap of 4.2 eV is HSE06's by our DFT code.", "As the Fermi level rises through the gap, the defect's charge seems to go from +3 to −1. (+3/−1) isn't settled: at a charge of 0, the study in r²SCAN, with self-interaction taken out, traps its hole, and the hybrid binds it less than that study does, and by under 0.6 eV if at all, on a structure from that study. Whatever that state's energy, the charges +1 and −1 cross 0.12 eV above the valence-band top and 4.04 eV below the conduction-band bottom, so the acceptor level is at least that deep. The charge of +3 may not be stable at all, since the state at a charge of 0 may lie lower.", "Counting from the valence-band top, the study from r²SCAN's energies, in the same gap, has (+3/0) unsettled at 0.27 eV; (0/−1) at 0.88 eV. That study's energy at a charge of 0 isn't plain r²SCAN's, whose self-interaction tends to spread a carrier. The trapped hole's energy is taken from its orbital, as calculated in the same structure without that carrier.", "At a charge of −1, it has 12 S at 3.42 to 3.82 Å, where Ba had 12 S at 3.40 to 3.80 Å. At a charge of +3, it has 8 S at 3.19 to 3.81 Å, where Ba had 12 S at 3.40 to 3.80 Å (of which 4 S are now 3.91 to 4.49 Å away), and lies 0.9 Å off the site, and one S atom has moved 2.0 Å off its site, and two S have formed a bond of 2.09 Å.", "With self-interaction taken out, the study in r²SCAN traps a hole 0.88 eV from the valence-band top, at a charge of 0. Methods can differ by half an eV or more on such a carrier, even on one structure.", "These further numbers aren't settled. A state at a charge of 0 isn't counted, since a carrier is bound less than in r²SCAN with its self-interaction taken out. If it is counted, then by HSE06's own states, at +3, +2, +1, 0 and −1, the metastable (0/−1) lies 0.46 eV above the valence-band top, and (+3/−1) lies 0.49 eV above the valence-band top.", "HSE06 often makes so wide a gap too narrow, by a few tenths of an eV or, in the widest, by over 2 eV, so levels may lie further from one edge or both than is given, and one just inside the true gap may be missed."]}, "run_times": {"this_property": ["Our DFT code, r²SCAN single point (24 atoms, 18 k-points): 18 s on 4 vCPUs (AMD EPYC).", "Our DFT code, HSE06 single point with band energies (24 atoms, 12 k-points, bands at 3 k-points): 92 s on 16 vCPUs (AMD EPYC).", "Our DFT code, r²SCAN single point with band energies (24 atoms, 36 k-points, bands at 4 k-points): 26 s on 4 vCPUs (AMD EPYC).", "Our DFT code, r²SCAN DFPT Γ-point phonons, permittivity and Born charges with their ground state (24 atoms, 18 k-points, further k-points of its own for the field's response): 72 s on 16 vCPUs (AMD EPYC).", "Our DFT code, r²SCAN DFPT Γ-point phonons with their ground state (24 atoms, 72 k-points): 2.1 min on 16 vCPUs (AMD EPYC).", "pydefect, finite-size charge corrections, 34 runs: 2 to 6 s each on 4 vCPUs, summing to 1.9 min.", "Its runs, timed or not, include those on the perfect crystal, and the semilocal search for the defect's structures."]}}